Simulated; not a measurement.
{"formula": "LaCuAuSi2", "space_group": "I-4m2", "property": "orbital make-up of the electronic states", "method": {"name": "r²SCAN, with Löwdin's projections of the states", "program": "our DFT code", "known_error": "In our tests on 61 crystals, our DFT code and VASP agreed within 0.05 eV on a centre and 1 point on a share nine times in ten, but another choice of orbitals often changes a share by 10 to 60% of itself, and typically moves a centre by 0.1 eV, or by 0.3 for an early metal's d and 0.7 for a metal's p."}, "notes": ["Our DFT code projects the states on free atoms' orbitals, made orthogonal by Löwdin's method, and our own script averages over energy, so counts and shares are approximate.", "A shell's centre is the mean energy of the middle 80% of its filled states, over all its element's atoms, and its marks are the means around their 10% and 90% points. Its count includes its share of the bonds, so a formally empty shell has one too.", "Energies are from the Fermi level, and states are counted down to −12 eV, or −17 for La 5d and Si 3p. A shell may have gaps between its marks, so its centre is a mean and needn't be a level. Weight in a distant band can pull a mark far out, and the centre too.", "Densities of states are of both spins, and are converged to about 5%, except beside narrow peaks and in dips. Those at the Fermi level are averaged over about 0.1 eV, so beside a steep edge they take in its tail.", "The rest of the states lies in shells that aren't named, such as most elements' outer s, or in no orbital, as between the atoms. Most metals' empty p shells aren't projected on, so their neighbours' counts and shares take in part of that weight.", "The d shell of La is wide enough to take in part of the neighbours' states, so its weight in the filled states and at the Fermi level can be too high.", "The f shell of La is empty in the free atom, so its count is mixed in from other states, and its weight in the filled states and at the Fermi level depends much on the projection.", "These states are calculated without spin–orbit coupling, which would split Au 5d."], "structure": {"cell": {"a": 4.24, "c": 10.195}, "sites": [["La", "2a", 0, 0, 0], ["Cu", "2c", 0, 0.5, 0.25], ["Au", "2d", 0, 0.5, 0.75], ["Si", "4e", 0, 0, 0.3825]], "relaxed_in": "r²SCAN", "starting_structure": "a calculated one from the Open Quantum Materials Database"}, "values": {"filled_shells": {"La 5d": {"electrons_per_atom": 2.4, "centre_eV": -2.89, "lower_mark_eV": -8.2, "upper_mark_eV": -0.5}, "La 4f": {"electrons_per_atom": 0.2, "centre_eV": -2.13, "lower_mark_eV": -6.3, "upper_mark_eV": -0.2}, "Cu 3d": {"electrons_per_atom": 9.7, "centre_eV": -3.31, "lower_mark_eV": -4.0, "upper_mark_eV": -2.1}, "Au 5d": {"electrons_per_atom": 9.5, "centre_eV": -5.75, "lower_mark_eV": -6.9, "upper_mark_eV": -3.5}, "Si 3p": {"electrons_per_atom": 3.1, "centre_eV": -3.53, "lower_mark_eV": -7.1, "upper_mark_eV": -0.9}}, "states_at_the_fermi_level_per_eV_per_atom": 0.26, "mean_states_per_eV_per_atom_in_ranges_from_the_fermi_level": {"−1.5 to 0 eV": 0.44, "−0.3 to 0 eV": 0.29, "0 to 0.3 eV": 0.23, "0 to 1.5 eV": 0.28}, "shares_at_the_fermi_level_percent": {"Si 3p": 38, "La 5d": 29, "Cu 3d": 8, "La 4f": 6, "Au 5d": 6, "the rest": 13}, "states_at_the_fermi_level_per_eV_per_atom_of_its_element": {"La 5d": 0.37, "La 4f": 0.08, "Cu 3d": 0.1, "Au 5d": 0.077, "Si 3p": 0.25}}, "ground_state": {"method": "r²SCAN", "program": "our DFT code", "energy_above_hull_meV_per_atom": 0, "magnetic_order": "none"}, "notes_on_the_results": {"notes": ["Within 1.5 eV of the Fermi level the density of states, per eV and atom and averaged over about 0.1 eV, is highest (0.86) at −1.45 eV. It stays above half of that from −2.58 to −0.98 eV, which reaches beyond those 1.5 eV. Within 1.5 eV of the Fermi level it is lowest (0.16) at +0.45 eV."]}, "run_times": {"this_property": ["Our DFT code, r²SCAN single point with density of states (5 atoms, 9×9×9 k-mesh, 17×17×17 k-mesh for the density of states): 53 s on 4 vCPUs (AMD EPYC)."]}}